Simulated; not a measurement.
{"formula": "RuBr4F6", "space_group": "P2_1/c", "property": "relaxed structure and formation energy", "method": {"name": "r²SCAN+rVV10", "program": "dft", "known_error": "On crystals of molecules or chains in our tests, it missed measured formation enthalpies by 0.07 eV per atom and volumes by 3% on average; but in 131 F-rich crystals, r²SCAN+rVV10, mostly without a U, made every volume smaller than the measured one, by 6% on average. Its competing phases and elements may have used any of our builds. Put on one zero, their energies agreed within 0.13 meV per atom in nine of ten, but about one magnetic run in fifty ended in another state."}, "notes": ["A learned potential took the relaxation's first steps, and DFT finished it. No distortion of lower symmetry was looked for, except any that an order of spins or orbitals brings, so the crystal may be unstable against one.", "The hull is built from a list of measured and predicted phases of these elements, in the same method. Most of those were relaxed by a learned potential and then loosely by DFT, which in a few left the potential's cell as it was.", "In our tests the cohesive energies of 22 transition metals missed by 0.4 eV per atom on average, and a compound carries its elements' errors in proportion.", "The cohesive energy is relative to free atoms, and not to free molecules.", "A label such as Br1 counts that element's sites, in the structure's order.", "The formation energy is relative to hcp Ru, solid Br₂ and F₂ molecules.", "Our list of phases has no other structure of this formula, so none was compared.", "Without a U, the gap in r²SCAN+rVV10 of a compound with moments on an open d shell can be several times too narrow.", "The calculation leaves out spin–orbit coupling, which is strong on Ru, and can change or remove the moments, and with them the order and any gap.", "r²SCAN+rVV10 can choose the wrong magnetic order, or give one to a crystal that really has none."], "values": {"formation_energy_eV_per_atom": -1.226, "energy_above_hull_meV_per_atom": 0, "cohesive_energy_eV_per_atom": 2.86, "band_gap_eV": 0.36, "gap_is_direct": false, "least_direct_gap_eV": 0.47, "density_g_per_cm3": 4.18, "volume_Å3_per_atom": 19.3, "magnetic_order": "antiferromagnetic", "kind_of_order_is_decided_in_this_method": true, "net_moment_μB_per_formula_unit": 0.0, "dimensions_of_bonding": 0, "is_polar": false, "nearest_neighbours_Å": {"Ru–F": 1.85, "Br–Br": 2.26}, "neighbours": {"Ru": "6 F (2 at 1.85 and 4 at 1.88 Å) [RuF₆ octahedron]", "Br1": "1 Br at 2.26 Å", "Br2": "1 Br at 2.26 Å", "F1": "1 Ru at 1.88 Å", "F2": "1 Ru at 1.88 Å", "F3": "1 Ru at 1.85 Å"}, "lowest_mixture_of_other_formulas": [{"formula": "RuBr3F6", "space_group": "P-1", "share_of_atoms": 0.909, "formation_energy_eV_per_atom": -1.335, "structure_is_by_analogy": true}, {"formula": "Br2", "share_of_atoms": 0.091}], "energy_above_that_mixture_meV_per_atom": -13}, "structure": {"cell": {"a": 5.304, "b": 10.714, "c": 7.481, "beta": 87.09}, "sites": [["Ru", "2a", 0, 0, 0], ["Br", "4e", 0.236, 0.131, 0.4512], ["Br", "4e", 0.4479, 0.649, 0.8594], ["F", "4e", 0.1319, 0.576, 0.2895], ["F", "4e", 0.0957, 0.639, 0.6344], ["F", "4e", 0.3048, 0.078, 0.0374]], "relaxed_in": "r²SCAN+rVV10", "before_relaxation": {"source": "a guess, made by putting other elements into another crystal's structure, and relaxing or resizing it with learned potentials", "space_group": "P2_1/c", "cell": {"a": 5.523, "b": 11.017, "c": 7.657, "beta": 90.97}, "sites": [["Ru", "2a", 0, 0, 0], ["Br", "4e", 0.2492, 0.1335, 0.4514], ["Br", "4e", 0.4439, 0.6463, 0.8494], ["F", "4e", 0.0875, 0.5724, 0.287], ["F", "4e", 0.107, 0.6397, 0.623], ["F", "4e", 0.3016, 0.07, 0.0275]]}}, "notes_on_the_results": {"notes": ["The strongest bonds, judged by their lengths, form separate RuF₆ and Br₂ groups, and the shortest contact between those is Br–F at 2.58 Å.", "The band gap is indirect, from the zone-boundary point k = (0.5, 0, 0.5) to a point near k = (0.03, 0.33, −0.24). The least direct gap lies at a point near k = (0.39, 0.17, 0.45). Here k is in the reciprocal axes of the conventional cell."]}, "run_times": {"relaxation_and_ground_state": ["The learned potential PET-MAD, first guess at the structure, which DFT may not use (22 atoms): 11 s on 4 vCPUs (AMD EPYC).", "r²SCAN+rVV10 single point, 11 runs (spin-polarised): from 5 s (22 atoms, 36 k-points, light settings) to 24 s (44 atoms, 16 k-points, light settings) on 16 vCPUs, summing to 2.0 min.", "r²SCAN+rVV10 single point (22 atoms, 36 k-points, light settings): 10 s on 4 vCPUs (AMD EPYC).", "r²SCAN+rVV10 relaxation, 4 runs (22 atoms, spin-polarised): from 9 s (48 k-points, 2 steps) to 68 s (108 k-points, 6 steps) on 16 vCPUs, summing to 2.0 min.", "r²SCAN+rVV10 single point with band energies, 3 runs (22 atoms, 108 k-points, spin-polarised): from 14 s (bands at 15 k-points) to 27 s (bands at 190 k-points) on 16 vCPUs (AMD EPYC), summing to 62 s.", "Together these used 84 vCPU-minutes."]}}